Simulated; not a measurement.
{"formula": "CuInGa", "space_group": "P4/nmm", "property": "relaxed structure and formation energy", "method": {"name": "r²SCAN", "program": "dft", "known_error": "On alloys and other crystals with few anions or none in our tests, it missed measured formation enthalpies by 0.05 eV per atom and volumes by 1.5% on average. Its competing phases and elements may have used any of our builds. Put on one zero, their energies agreed within 0.13 meV per atom in nine of ten, but about one magnetic run in fifty ended in another state."}, "notes": ["A learned potential took the relaxation's first steps, and DFT finished it. No distortion of lower symmetry was looked for, except any that an order of spins or orbitals brings, so the crystal may be unstable against one.", "The hull is built from a list of measured and predicted phases of these elements, in the same method. Most of those were relaxed by a learned potential and then loosely by DFT, which in a few left the potential's cell as it was.", "In our tests the cohesive energies of 22 transition metals missed by 0.4 eV per atom on average, and a compound carries its elements' errors in proportion.", "The states at the Fermi level are averaged over about 0.1 eV.", "The formation energy is relative to fcc Cu, tetragonal In and α-Ga.", "Our list of phases has no other structure of this formula, so none was compared."], "structure": {"origin_choice": 2, "cell": {"a": 4.295, "c": 5.969}, "sites": [["Cu", "2c", 0.25, 0.25, 0.2787], ["In", "2a", 0.75, 0.25, 0], ["Ga", "2b", 0.75, 0.25, 0.5]], "relaxed_in": "r²SCAN", "before_relaxation": {"source": "a calculated one from the Open Quantum Materials Database", "space_group": "P4/nmm", "origin_choice": 2, "cell": {"a": 4.326, "c": 6.105}, "sites": [["Cu", "2c", 0.25, 0.25, 0.2789], ["In", "2a", 0.75, 0.25, 0], ["Ga", "2b", 0.75, 0.25, 0.5]]}}, "values": {"formation_energy_eV_per_atom": -0.06, "energy_above_hull_meV_per_atom": 29, "cohesive_energy_eV_per_atom": 3.1, "band_gap_eV": 0.0, "states_at_fermi_level_per_eV_per_atom": 0.31, "unenhanced_sommerfeld_coefficient_mJ_per_K2_per_mol_of_atoms": 0.72, "density_g_per_cm3": 7.48, "volume_Å3_per_atom": 18.35, "magnetic_order": "none", "dimensions_of_bonding": 3, "is_polar": false, "nearest_neighbours_Å": {"Cu–Ga": 2.52, "Cu–In": 2.72}, "neighbours": {"Cu": "4 Ga at 2.52 Å and 4 In at 2.72 Å", "In": "4 Cu at 2.72 Å, 2 Ga at 2.98 Å and 4 In at 3.04 Å", "Ga": "4 Cu at 2.52 Å, 2 In at 2.98 Å and 4 Ga at 3.04 Å"}, "lowest_mixture_of_other_formulas": [{"formula": "CuGa2", "space_group": "Fm-3m", "share_of_atoms": 0.5, "formation_energy_eV_per_atom": -0.099, "structure_is_by_analogy": true}, {"formula": "CuIn2", "space_group": "Fm-3m", "share_of_atoms": 0.5, "formation_energy_eV_per_atom": -0.078, "structure_is_by_analogy": true}], "energy_above_that_mixture_meV_per_atom": 29}, "notes_on_the_results": {"notes": ["The CuGa₂ in the mixture lies 21 meV per atom below a measured form, which is in space group P4/mmm (COD 1524302).", "No lower state came from starting with parallel spins."]}, "run_times": {"relaxation_and_ground_state": ["The learned potential PET-MAD, first guess at the structure, which DFT may not use (6 atoms): 12 s on 4 vCPUs (AMD EPYC).", "r²SCAN single point, 5 runs (6 atoms): from 6 s (256 k-points, light settings) to 11 s (96 k-points, spin-polarised) on 4 vCPUs (AMD EPYC), summing to 43 s.", "r²SCAN relaxation (6 atoms, 360 k-points, 4 steps): 13 s on 4 vCPUs (AMD EPYC).", "r²SCAN relaxation (6 atoms, 768 k-points, 4 steps): 8 s on 16 vCPUs (AMD EPYC).", "r²SCAN single point with band energies (6 atoms, 392 k-points, bands at 193 k-points): 15 s on 4 vCPUs (AMD EPYC).", "Together these used 7.7 vCPU-minutes."]}}